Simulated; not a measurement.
{"material": "amorphous Ho₀.₇Ta₀.₃O₁.₈ on GaN", "family": "amorphous insulators on GaN and silicon carbide", "design": {"channel": "GaN", "host": "Ho", "guest": "Ta", "share": 0.3, "nitrogen": 0}, "what": "one cell of amorphous Ho₀.₇Ta₀.₃O₁.₈", "formula": "Ho24Ta10O61", "method": "Quenched from the melt with the learned potential PET-MAD, which also gave the vibrations, and relaxed with its cell in r²SCAN (our DFT code). The gap with vibrations is from one snapshot, so its difference from the gap at rest is noisy. A gap is at Γ. It passes over one filled level for every 20 anions, and up to as many empty ones that are spread over fewer than ten atoms. The optical permittivity is from r²SCAN in VASP.", "check_against_measurements": {"summary": "Barriers for holes were compared with 18 photoemission values from three groups, mostly of simple oxides on GaN. A change of insulator within one group's values was 0.63 eV off, against 1.03 eV for predicting no change, but among the metal oxides alone it was hardly better than predicting no change. Barriers for electrons failed the same check (1.6 eV off, no better than no change), and oxynitrides, the interface's own dipole and the other properties are unchecked.", "properties": {"barrier for holes": {"bar": "missed, with an error in a change of 0.63 eV, where 0.5 was allowed and predicting no change gives 1.03", "least_change_taken_as_resolved": "0.65 eV"}}, "failed": {"barrier for electrons": "an error in a change of 1.63 eV, against a bar of 0.50 and 1.60 for predicting no change"}}, "known_limit": "Against 12 measured cases on GaN and SiC, ten of this method's conduction edges were within about 0.8 eV, as often high as low. MgO's was about 3 eV too low, and that of an oxide of Al and Ti 1.5 eV too high. So a change in the barrier for electrons between insulators was no better than predicting none. Where our DFT code holds a lanthanide's 4f shell in the core, it uses pslibrary's PAW files with an added f projector. That projector was set by agreement with VASP, so a repeat in VASP isn't wholly independent.", "caveats": ["The learned potential treated Ho as Y. DFT has Ho with its 4f shell in the core, so the edges leave out any 4f levels.", "By our own rule, a cell is partly crystallised if its cations' strongest Bragg peak is over half a perfect crystal's. Glassy ones have 0.15 to 0.4 of it, and some lie between.", "The hybrid's gaps of these glasses can miss those of real films by about 2 eV either way. Silica's is 9.9 eV against a measured 8.9 (Afanas'ev and Stesmans, 2000), and MgO's barriers on GaN are 2.3 eV for holes and 0.1 for electrons, against a measured 1.2 and 2.8 (Supardan and colleagues, 2019)."], "quench_ps": 14.1, "partly_crystallised": false, "density_g_cm3": 8.215, "optical_permittivity_zz": 3.841, "gap_ev": {"r2scan": 4.252, "hse06": 5.323, "dielectric_dependent_pbe0": 6.178, "dielectric_dependent_pbe0_with_vibrations": 6.007}, "cations": {"Ho": {"anions_around": 6.625, "median_bond_angstrom": 2.285}, "Ta": {"anions_around": 5.9, "median_bond_angstrom": 1.973}}, "largest_force_left_ev_angstrom": 0.043, "structure_from_learned_potential": {"lattice_angstrom": [[11.146, 0.0, 0.0], [0.0, 11.146, 0.0], [0.0, 0.0, 11.146]], "sites_fractional": [["O", 0.8686, 0.5383, 0.6381], ["Ho", 0.5201, 0.346, 0.745], ["O", 0.4649, 0.935, 0.9679], ["O", 0.915, 0.5953, 0.8541], ["Ho", 0.4787, 0.3475, 0.142], ["O", 0.767, 0.8533, 0.0788], ["O", 0.5696, 0.0544, 0.7561], ["O", 0.1751, 0.9043, 0.4044], ["O", 0.3378, 0.5339, 0.499], ["O", 0.354, 0.4633, 0.7597], ["O", 0.1468, 0.6164, 0.7477], ["O", 0.346, 0.7058, 0.3195], ["O", 0.1945, 0.3936, 0.3345], ["Ho", 0.5539, 0.6246, 0.3493], ["Ho", 0.9101, 0.9134, 0.9482], ["Ho", 0.7814, 0.108, 0.4345], ["O", 0.4177, 0.3259, 0.9382], ["Ta", 0.2391, 0.2204, 0.2276], ["O", 0.0068, 0.743, 0.5945], ["O", 0.7865, 0.0688, 0.9127], ["Ho", 0.2488, 0.3804, 0.6107], ["Ho", 0.382, 0.6704, 0.1067], ["Ho", 0.3813, 0.9417, 0.7427], ["O", 0.9054, 0.235, 0.7671], ["O", 0.5718, 0.7897, 0.2157], ["O", 0.9279, 0.7922, 0.287], ["O", 0.002, 0.8029, 0.8097], ["O", 0.7737, 0.1996, 0.2529], ["O", 0.0724, 0.2333, 0.2254], ["O", 0.5801, 0.5047, 0.6586], ["Ta", 0.879, 0.7006, 0.7185], ["Ho", 0.0583, 0.4252, 0.1531], ["O", 0.6846, 0.2726, 0.6559], ["Ho", 0.1042, 0.1373, 0.7792], ["O", 0.1726, 0.3261, 0.7964], ["O", 0.6451, 0.2516, 0.8801], ["Ho", 0.2155, 0.9589, 0.9965], ["Ta", 0.7571, 0.8149, 0.2475], ["O", 0.1221, 0.6414, 0.3954], ["O", 0.988, 0.0861, 0.4466], ["O", 0.9332, 0.4676, 0.3186], ["O", 0.2983, 0.7846, 0.6181], ["Ta", 0.747, 0.1485, 0.7598], ["Ta", 0.259, 0.555, 0.3484], ["O", 0.1712, 0.6035, 0.1699], ["O", 0.4049, 0.2547, 0.3031], ["Ta", 0.267, 0.4161, 0.9166], ["Ho", 0.4723, 0.9697, 0.1681], ["Ta", 0.4298, 0.1532, 0.453], ["O", 0.2943, 0.0979, 0.1278], ["O", 0.1471, 0.1965, 0.5881], ["Ta", 0.1385, 0.0411, 0.5008], ["O", 0.2552, 0.3462, 0.0978], ["Ho", 0.4825, 0.128, 0.9223], ["Ho", 0.7467, 0.2164, 0.0526], ["O", 0.664, 0.4523, 0.3748], ["Ho", 0.1265, 0.7883, 0.2422], ["O", 0.5293, 0.6467, 0.9903], ["Ho", 0.9231, 0.6463, 0.4327], ["Ho", 0.4378, 0.6349, 0.6655], ["O", 0.4142, 0.5138, 0.2365], ["O", 0.7258, 0.9356, 0.356], ["Ho", 0.3682, 0.8545, 0.4414], ["O", 0.2306, 0.1449, 0.3866], ["Ho", 0.6095, 0.7993, 0.9339], ["O", 0.7663, 0.8069, 0.7991], ["Ho", 0.6585, 0.8687, 0.6238], ["Ho", 0.0995, 0.6598, 0.9445], ["Ho", 0.9886, 0.4287, 0.7645], ["O", 0.2931, 0.0836, 0.848], ["O", 0.1254, 0.9655, 0.6578], ["O", 0.7796, 0.036, 0.6329], ["O", 0.8778, 0.3608, 0.1167], ["Ho", 0.7292, 0.4295, 0.5573], ["O", 0.8365, 0.3015, 0.4441], ["O", 0.4111, 0.2686, 0.5849], ["Ta", 0.1452, 0.7765, 0.6965], ["O", 0.0636, 0.4214, 0.5785], ["O", 0.2329, 0.8259, 0.8444], ["O", 0.6606, 0.3843, 0.1493], ["O", 0.2882, 0.5768, 0.9562], ["Ho", 0.0317, 0.2989, 0.4346], ["O", 0.5905, 0.1468, 0.4648], ["O", 0.0611, 0.823, 0.055], ["O", 0.5247, 0.7453, 0.5069], ["O", 0.4385, 0.0076, 0.3494], ["O", 0.5578, 0.1468, 0.1001], ["O", 0.2996, 0.8512, 0.1415], ["O", 0.0901, 0.4562, 0.9573], ["Ta", 0.7863, 0.3707, 0.272], ["O", 0.7444, 0.6642, 0.3241], ["O", 0.5198, 0.796, 0.7491], ["O", 0.7826, 0.735, 0.5733], ["O", 0.3533, 0.0261, 0.5599], ["O", 0.0492, 0.0468, 0.9389]]}, "structure_after_r2scan": {"lattice_angstrom": [[11.108, 0.029, -0.213], [0.029, 11.107, -0.017], [-0.213, -0.017, 11.053]], "sites_fractional": [["O", 0.869, 0.5465, 0.6245], ["Ho", 0.523, 0.3496, 0.7488], ["O", 0.464, 0.9328, 0.9712], ["O", 0.9129, 0.5977, 0.8485], ["Ho", 0.4766, 0.3423, 0.1464], ["O", 0.7693, 0.8447, 0.0733], ["O", 0.5549, 0.0383, 0.7542], ["O", 0.1718, 0.9042, 0.4012], ["O", 0.3394, 0.53, 0.4999], ["O", 0.3563, 0.4665, 0.761], ["O", 0.1393, 0.6117, 0.7487], ["O", 0.3459, 0.7042, 0.3189], ["O", 0.1946, 0.3907, 0.3295], ["Ho", 0.5565, 0.6313, 0.3522], ["Ho", 0.9097, 0.9136, 0.945], ["Ho", 0.7826, 0.1088, 0.437], ["O", 0.4198, 0.3237, 0.941], ["Ta", 0.2381, 0.2187, 0.2272], ["O", 0.004, 0.7457, 0.5913], ["O", 0.793, 0.0749, 0.9162], ["Ho", 0.2517, 0.3795, 0.6105], ["Ho", 0.3857, 0.6719, 0.1082], ["Ho", 0.3761, 0.9365, 0.7456], ["O", 0.9123, 0.2438, 0.7647], ["O", 0.5702, 0.7876, 0.2147], ["O", 0.9305, 0.7878, 0.2855], ["O", 0.001, 0.8067, 0.8062], ["O", 0.772, 0.202, 0.2572], ["O", 0.0709, 0.2306, 0.2201], ["O", 0.5845, 0.5067, 0.6626], ["Ta", 0.875, 0.7083, 0.7139], ["Ho", 0.0555, 0.4218, 0.1478], ["O", 0.6826, 0.276, 0.6578], ["Ho", 0.1106, 0.1389, 0.778], ["O", 0.1757, 0.3283, 0.7922], ["O", 0.6453, 0.2471, 0.8784], ["Ho", 0.2156, 0.957, 0.9964], ["Ta", 0.7607, 0.814, 0.243], ["O", 0.1248, 0.6396, 0.3924], ["O", 0.9866, 0.087, 0.4464], ["O", 0.9355, 0.4649, 0.317], ["O", 0.2942, 0.7804, 0.6186], ["Ta", 0.7617, 0.1601, 0.7626], ["Ta", 0.261, 0.5521, 0.3456], ["O", 0.1641, 0.6019, 0.165], ["O", 0.4072, 0.2521, 0.3084], ["Ta", 0.269, 0.4166, 0.9174], ["Ho", 0.4734, 0.97, 0.1715], ["Ta", 0.4303, 0.1489, 0.4572], ["O", 0.2959, 0.0962, 0.1287], ["O", 0.1484, 0.1994, 0.5856], ["Ta", 0.1406, 0.0404, 0.501], ["O", 0.2546, 0.344, 0.0952], ["Ho", 0.4835, 0.1236, 0.9189], ["Ho", 0.7433, 0.2153, 0.0566], ["O", 0.6624, 0.4551, 0.3738], ["Ho", 0.1269, 0.7855, 0.2396], ["O", 0.5297, 0.6448, 0.9946], ["Ho", 0.9289, 0.6408, 0.4318], ["Ho", 0.4399, 0.6333, 0.6637], ["O", 0.4153, 0.5135, 0.2362], ["O", 0.7318, 0.9504, 0.3302], ["Ho", 0.3636, 0.8525, 0.443], ["O", 0.232, 0.1425, 0.3857], ["Ho", 0.6075, 0.7964, 0.9381], ["O", 0.7649, 0.8119, 0.8051], ["Ho", 0.6488, 0.88, 0.6419], ["Ho", 0.0975, 0.6587, 0.947], ["Ho", 0.9967, 0.4402, 0.756], ["O", 0.2922, 0.0817, 0.85], ["O", 0.1297, 0.9657, 0.6589], ["O", 0.7806, 0.0411, 0.6405], ["O", 0.8732, 0.3589, 0.1163], ["Ho", 0.7266, 0.4305, 0.5578], ["O", 0.8373, 0.3036, 0.449], ["O", 0.4138, 0.2665, 0.5898], ["Ta", 0.1442, 0.7733, 0.6977], ["O", 0.0664, 0.426, 0.5709], ["O", 0.2319, 0.821, 0.8488], ["O", 0.6573, 0.3841, 0.1462], ["O", 0.2866, 0.5772, 0.9604], ["Ho", 0.0317, 0.2983, 0.4311], ["O", 0.5922, 0.1388, 0.4727], ["O", 0.0604, 0.8249, 0.0533], ["O", 0.5213, 0.7466, 0.511], ["O", 0.4388, 0.0016, 0.3544], ["O", 0.5575, 0.1457, 0.1017], ["O", 0.3008, 0.8509, 0.1439], ["O", 0.0891, 0.4553, 0.9533], ["Ta", 0.7847, 0.3727, 0.2725], ["O", 0.7463, 0.6665, 0.3301], ["O", 0.5158, 0.7906, 0.7553], ["O", 0.7748, 0.7518, 0.5758], ["O", 0.3471, 0.0242, 0.5613], ["O", 0.0504, 0.0449, 0.9309]]}, "run_times": ["r²SCAN and HSE06 on the channel's crystal in our DFT code (4 atoms): 11 s on 16 vCPUs (Intel Xeon).", "melt, quench and vibrations of the glass with PET-MAD, 6 runs (95 atoms): 1,827 to 1,907 s each on 4 vCPUs (AMD EPYC).", "r²SCAN relaxation of the glass in our DFT code, 6 runs (95 atoms): 103 to 598 s each on 16 vCPUs (AMD EPYC).", "levels of the glass in our DFT code, once with HSE06 and twice with dielectric-dependent PBE0, 6 runs (95 atoms): 207 to 459 s each on 16 vCPUs (AMD EPYC, Intel Xeon).", "melt and quench of the insulator on the channel with PET-MAD, 10 runs (278 atoms): 1,091 to 1,837 s each on 16 vCPUs (AMD EPYC, Intel Xeon).", "r²SCAN relaxation of the stack in our DFT code, 10 runs (368 atoms): 366 to 1,556 s each on 16 vCPUs (AMD EPYC, Intel Xeon)."]}